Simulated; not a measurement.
{"material": "amorphous SiO₂/largely crystalline HfO₂ with an oxide layer of 75% Ge and 25% Gd", "family": "dipole layers between amorphous silica and largely crystalline hafnia", "design": {"dopant": "Gd", "codopant": "Ge", "share": 75}, "added_cations_1e14_per_cm2": {"Gd": 1.81, "Ge": 5.44}, "method": "Learned potentials made this structure. NEP89 quenched the two films, and PET-MAD relaxed them, and then, with every mass set to 25 u, melted the middle of the stack at 5000 K, held it at 3200 K for 4.5 ps, cooled it to 1400 K in 9 ps and then to 100 K, and relaxed it. r²SCAN in VASP at 420 eV (PAW, Γ point, dipole correction) then relaxed it for up to 12 steps, towards 0.12 eV/Å. Atoms tagged 0 stayed where the potentials put them, and those tagged 2 moved as one body. A threshold shift is the vacuum step of a blank, which is the same stack with a layer of HfO₂, less this stack's. The learned potential is poor for open 4f shells, so it melted Y in place of Gd, and only the DFT relaxation tells the two apart. There Gd is trivalent, with its 4f electrons held in the core, so their levels are left out of the gap. Our DFT code has no PAW file of Eu, Gd or Yb with 4f in the core, so VASP calculated these cells. The undoped ones are our DFT code's.", "check_against_measurements": "This method missed its check: for six elements, differences between mean shifts were 0.32 V off, where 0.25 was allowed and predicting no change gives 0.44. That supports a large change's direction, and not its size. The other quantities are unchecked. Measured with Gd alone, in other stacks: about −0.35 V from a cap of unknown dose, though +0.11 V without the gate's silicon overlayer (Caraveo-Frescas et al., Applied Physics Letters, 2012). No measured shift was compared for Ge.", "limits": "There is no silicon channel, gate metal or fixed charge, and the layer was put at the interface by hand. The potentials have no explicit long-range electrostatics. PET-MAD's energies favour large dipoles more than r²SCAN's do, so it probably exaggerates differences between layers. The slab's free faces can set its gap. The melt's height is fixed by an assumed volume for each oxide, which the added thickness mostly repeats.", "note": "This is one small glass. Its step scatters from glass to glass by 0.6 to 1.2 V, depending on the layer, so only the mean of many is a prediction. A state's shares are of its weight inside VASP's PAW spheres, and another division would give other shares.", "zero_of_the_shifts": "The blank only adds HfO₂ to HfO₂, which should shift nothing, yet its vacuum step lies 0.26 ± 0.05 V from that of the stack with no layer, for an unknown cause. So the zero of these shifts is unsure by about that much, and those from the blank were mostly more negative than the measured ones. This layer's mean shift is negative from the blank and positive from the stack with no layer, so the calculation doesn't show which way it moves a threshold.", "threshold_shift_of_all_cells_V": {"mean": -0.176, "standard_error": 0.08, "cells": 125, "mean_from_the_stack_with_no_layer": 0.092}, "r2SCAN": {"vacuum_step_hafnia_less_silica_eV": -1.991, "slab_gap_eV": 4.04, "highest_filled_state_shares": {"O": 0.94, "Si": 0.0, "Hf": 0.03, "Ge": 0.01, "Gd": 0.02}, "lowest_empty_state_shares": {"O": 0.39, "Si": 0.03, "Hf": 0.31, "Ge": 0.23, "Gd": 0.04}, "threshold_shift_V": 0.761, "largest_force_left_eV_per_angstrom": 0.121, "dopants": {"Gd": {"effective_coordination_number": 5.26, "oxygen_bond_angstrom": 2.313, "share_of_its_oxygens_on_Si": 0.2, "share_of_its_oxygens_on_Hf": 0.8}, "Ge": {"effective_coordination_number": 4.23, "oxygen_bond_angstrom": 1.781, "share_of_its_oxygens_on_Si": 0.29, "share_of_its_oxygens_on_Hf": 0.48}}, "Si_O_Si_bridges": 44, "oxygens_on_one_Si": 8, "O_O_bonds": 0}, "structure_from_the_learned_potentials": {"cell_angstrom": [10.5, 10.5, 29.0], "elements": "O Si O O Si Si O O O O O Si O Si O Si O O Si O O O O Si Si O Si O Si O Si O O O Si Si O O Si O O O Si O Si O Si Si Si O O O Si Si O O O Si O O O O O O O Si O O O O O O O O O Hf Hf O O O O O O O O Hf O O O O O O O Hf O O O O O O Hf Hf O O O O Hf O Hf Hf O O O Hf Hf O O O O Hf O O O Hf O Hf O O O Hf Hf Hf O Hf O Hf O Hf Hf Hf Hf O O Hf O O Ge Ge O O O O Ge O O Gd Ge Ge O Gd O O Ge O O O O", "tags": "10000011001001100010110110111100101010111001000100110000111000100000101021221112222212211222121221111221111112211112122111212222222222111122111111111111111111111111111", "positions_angstrom": [[8.359, 9.49, 9.553], [5.124, 1.172, 6.156], [5.323, 3.706, 8.494], [8.865, 1.651, 5.859], [7.66, 2.62, 6.378], [10.136, 1.412, 6.829], [8.32, 1.976, 12.815], [4.021, 0.354, 10.344], [8.237, 4.099, 6.126], [4.528, 6.225, 8.5], [0.37, 8.114, 12.137], [8.641, 9.618, 7.986], [7.549, 8.554, 5.135], [5.055, 1.897, 14.118], [2.509, 3.762, 12.083], [0.167, 6.698, 8.52], [8.772, 8.165, 7.284], [3.753, 8.69, 8.961], [2.947, 10.048, 9.42], [9.89, 0.076, 7.708], [0.526, 4.214, 10.174], [3.613, 2.645, 14.329], [0.75, 8.021, 7.724], [9.697, 7.222, 11.482], [0.89, 9.63, 11.894], [2.434, 0.303, 8.02], [7.274, 8.762, 10.519], [8.182, 7.837, 11.512], [2.047, 3.677, 10.566], [3.254, 4.393, 9.827], [5.025, 7.752, 8.545], [9.002, 6.321, 5.316], [6.127, 1.797, 10.234], [10.246, 2.674, 7.858], [9.704, 1.511, 12.074], [6.013, 2.256, 8.691], [9.973, 10.447, 11.787], [3.163, 4.462, 7.097], [0.134, 2.751, 9.49], [8.92, 4.172, 14.389], [6.39, 9.877, 11.298], [3.552, 1.296, 5.776], [1.809, 5.321, 6.795], [5.678, 8.656, 20.198], [9.44, 5.14, 6.344], [1.423, 5.681, 8.348], [2.34, 0.419, 6.41], [7.889, 2.803, 14.133], [8.935, 7.883, 5.676], [7.305, 10.165, 7.262], [1.731, 9.707, 10.478], [5.279, 0.9, 15.397], [4.047, 4.688, 8.489], [1.264, 8.144, 6.175], [5.156, 1.198, 7.794], [0.493, 4.634, 6.074], [6.234, 7.886, 9.631], [5.388, 0.659, 11.154], [9.583, 2.129, 10.556], [9.471, 5.82, 7.822], [0.996, 1.225, 6.005], [10.416, 8.448, 5.271], [9.697, 5.739, 12.179], [2.024, 6.709, 5.928], [6.22, 2.295, 5.666], [6.49, 9.203, 6.213], [7.465, 2.416, 7.982], [5.609, 8.139, 7.069], [10.153, 7.084, 9.951], [2.268, 9.375, 5.888], [1.668, 2.199, 9.888], [5.518, 10.246, 5.479], [4.414, 5.011, 23.815], [2.771, 2.665, 18.446], [6.898, 10.26, 22.048], [8.373, 3.26, 23.435], [9.263, 6.661, 19.726], [3.122, 4.938, 16.835], [3.015, 4.783, 19.927], [1.648, 3.257, 22.049], [4.416, 8.509, 23.812], [6.895, 3.261, 22.052], [9.62, 3.269, 21.847], [4.416, 1.51, 23.812], [1.45, 8.266, 16.539], [5.783, 5.011, 22.342], [4.373, 10.262, 21.855], [5.661, 3.187, 18.227], [7.908, 10.06, 17.346], [1.648, 6.757, 22.051], [1.974, 1.505, 23.862], [9.668, 1.512, 23.801], [0.346, 1.928, 13.181], [0.534, 5.007, 22.334], [0.215, 5.268, 16.753], [7.228, 8.511, 23.863], [1.973, 5.005, 23.864], [0.229, 1.467, 20.21], [5.377, 9.966, 17.938], [5.11, 1.41, 20.197], [1.507, 1.37, 17.556], [0.538, 8.506, 22.332], [4.369, 6.762, 21.857], [5.503, 4.98, 20.141], [0.319, 8.712, 20.239], [0.492, 2.093, 15.889], [9.692, 3.54, 16.362], [2.737, 10.291, 18.24], [6.784, 8.422, 18.455], [0.538, 1.506, 22.331], [7.228, 1.509, 23.862], [8.19, 2.148, 15.595], [8.284, 8.66, 19.779], [9.415, 10.418, 19.783], [4.345, 3.232, 19.702], [1.974, 8.508, 23.863], [3.816, 5.436, 14.2], [6.897, 6.76, 22.053], [1.65, 10.258, 22.046], [1.774, 4.72, 18.301], [9.123, 8.036, 16.241], [5.362, 6.866, 18.396], [9.666, 5.012, 23.808], [9.359, 3.263, 19.685], [9.668, 8.508, 23.803], [8.374, 6.758, 23.436], [4.368, 3.265, 21.857], [9.621, 6.761, 21.847], [7.226, 5.01, 23.865], [3.119, 3.256, 23.441], [8.374, 10.258, 23.433], [5.785, 1.509, 22.341], [9.624, 10.261, 21.847], [3.12, 10.256, 23.438], [10.435, 7.225, 18.246], [6.62, 5.072, 18.274], [0.013, 10.296, 17.906], [3.986, 6.621, 19.807], [3.12, 6.756, 23.441], [5.786, 8.51, 22.34], [4.305, 10.098, 19.708], [8.177, 4.906, 19.926], [0.242, 5.004, 20.004], [1.539, 8.491, 18.635], [1.68, 10.153, 13.229], [9.934, 10.368, 14.984], [2.811, 4.096, 13.761], [10.273, 5.297, 13.748], [0.01, 6.77, 14.575], [8.245, 3.65, 17.73], [3.098, 8.5, 20.044], [1.124, 4.301, 14.26], [0.905, 0.76, 14.475], [8.224, 1.5, 19.369], [7.855, 6.71, 18.198], [3.89, 9.634, 16.162], [4.333, 5.853, 15.892], [9.424, 9.705, 16.496], [5.06, 1.149, 12.663], [6.812, 1.558, 17.329], [6.289, 3.005, 14.051], [0.262, 3.079, 18.128], [0.132, 7.068, 16.346], [2.375, 6.681, 18.571], [2.194, 0.501, 15.749], [5.901, 5.218, 16.378], [4.356, 7.605, 15.865]]}, "structure_after_r2SCAN": {"cell_angstrom": [10.5, 10.5, 29.0], "elements": "O Si O O Si Si O O O O O Si O Si O Si O O Si O O O O Si Si O Si O Si O Si O O O Si Si O O Si O O O Si O Si O Si Si Si O O O Si Si O O O Si O O O O O O O Si O O O O O O O O O Hf Hf O O O O O O O O Hf O O O O O O O Hf O O O O O O Hf Hf O O O O Hf O Hf Hf O O O Hf Hf O O O O Hf O O O Hf O Hf O O O Hf Hf Hf O Hf O Hf O Hf Hf Hf Hf O O Hf O O Ge Ge O O O O Ge O O Gd Ge Ge O Gd O O Ge O O O O", "tags": "10000011001001100010110110111100101010111001000100110000111000100000101021221112222212211222121221111221111112211112122111212222222222111122111111111111111111111111111", "positions_angstrom": [[8.318, 9.509, 9.548], [5.124, 1.172, 6.156], [5.323, 3.706, 8.494], [8.865, 1.651, 5.859], [7.66, 2.62, 6.378], [10.136, 1.412, 6.829], [8.049, 1.86, 12.656], [3.969, 0.371, 10.284], [8.237, 4.099, 6.126], [4.528, 6.225, 8.5], [0.293, 8.122, 12.116], [8.641, 9.618, 7.986], [7.549, 8.554, 5.135], [4.8, 1.931, 13.985], [2.324, 3.78, 12.023], [0.167, 6.698, 8.52], [8.772, 8.165, 7.284], [3.753, 8.69, 8.961], [2.912, 10.027, 9.398], [9.89, 0.076, 7.708], [0.454, 4.226, 10.087], [3.36, 2.645, 14.238], [0.75, 8.021, 7.724], [9.629, 7.235, 11.434], [0.791, 9.639, 11.821], [2.434, 0.303, 8.02], [7.234, 8.78, 10.511], [8.123, 7.856, 11.513], [1.959, 3.659, 10.495], [3.221, 4.315, 9.793], [5.025, 7.752, 8.545], [9.002, 6.321, 5.316], [6.096, 1.796, 10.234], [10.246, 2.674, 7.858], [9.479, 1.482, 11.936], [6.013, 2.256, 8.691], [9.872, 10.447, 11.631], [3.163, 4.462, 7.097], [0.039, 2.751, 9.473], [8.63, 4.114, 14.156], [6.326, 9.886, 11.278], [3.552, 1.296, 5.776], [1.809, 5.321, 6.795], [5.224, 8.638, 19.941], [9.44, 5.14, 6.344], [1.423, 5.681, 8.348], [2.34, 0.419, 6.41], [7.604, 2.754, 13.925], [8.935, 7.883, 5.676], [7.305, 10.165, 7.262], [1.696, 9.674, 10.452], [5.007, 0.944, 15.271], [4.047, 4.688, 8.489], [1.264, 8.144, 6.175], [5.156, 1.198, 7.794], [0.493, 4.634, 6.074], [6.22, 7.876, 9.632], [5.317, 0.654, 11.108], [9.396, 2.176, 10.463], [9.471, 5.82, 7.822], [0.996, 1.225, 6.005], [10.416, 8.448, 5.271], [9.598, 5.693, 11.983], [2.024, 6.709, 5.928], [6.22, 2.295, 5.666], [6.49, 9.203, 6.213], [7.465, 2.416, 7.982], [5.609, 8.139, 7.069], [10.105, 7.162, 9.908], [2.268, 9.375, 5.888], [1.54, 2.156, 9.913], [5.518, 10.246, 5.479], [3.942, 5.006, 23.532], [2.33, 2.703, 18.216], [6.426, 10.255, 21.764], [7.901, 3.256, 23.151], [8.829, 6.68, 19.46], [2.764, 4.964, 16.637], [2.578, 4.799, 19.676], [1.176, 3.252, 21.765], [3.944, 8.504, 23.528], [6.423, 3.257, 21.768], [9.148, 3.264, 21.564], [3.944, 1.505, 23.529], [1.058, 8.285, 16.31], [5.311, 5.006, 22.058], [3.901, 10.258, 21.571], [5.213, 3.233, 17.991], [7.491, 10.029, 17.132], [1.176, 6.752, 21.767], [1.502, 1.5, 23.579], [9.196, 1.508, 23.517], [0.072, 1.967, 13.053], [0.062, 5.003, 22.05], [-0.209, 5.28, 16.546], [6.756, 8.507, 23.58], [1.501, 5.0, 23.58], [-0.183, 1.427, 19.917], [4.934, 9.94, 17.706], [4.663, 1.413, 19.918], [1.042, 1.384, 17.439], [0.066, 8.502, 22.048], [3.897, 6.758, 21.573], [5.051, 4.983, 19.901], [-0.135, 8.701, 19.978], [0.067, 2.09, 15.756], [9.279, 3.543, 16.18], [2.276, 10.33, 18.098], [6.339, 8.409, 18.207], [0.066, 1.502, 22.047], [6.756, 1.505, 23.578], [7.854, 2.132, 15.409], [7.827, 8.661, 19.529], [8.96, 10.397, 19.513], [3.894, 3.243, 19.443], [1.502, 8.504, 23.579], [3.529, 5.474, 14.036], [6.425, 6.755, 21.769], [1.178, 10.253, 21.762], [1.361, 4.734, 18.048], [8.706, 8.04, 15.931], [4.926, 6.843, 18.154], [9.194, 5.008, 23.524], [8.902, 3.285, 19.439], [9.196, 8.504, 23.52], [7.902, 6.754, 23.152], [3.896, 3.261, 21.574], [9.149, 6.756, 21.563], [6.754, 5.005, 23.582], [2.647, 3.251, 23.158], [7.902, 10.254, 23.149], [5.313, 1.505, 22.057], [9.152, 10.256, 21.563], [2.648, 10.252, 23.155], [9.981, 7.277, 17.984], [6.198, 5.077, 18.068], [-0.43, 10.276, 17.668], [3.533, 6.626, 19.543], [2.648, 6.752, 23.158], [5.314, 8.506, 22.057], [3.861, 10.092, 19.456], [7.734, 4.923, 19.688], [-0.214, 5.028, 19.76], [1.106, 8.504, 18.389], [1.497, 10.225, 13.18], [9.584, 10.366, 14.74], [2.548, 4.098, 13.695], [10.017, 5.21, 13.583], [-0.35, 6.72, 14.361], [7.82, 3.653, 17.53], [2.664, 8.489, 19.773], [0.858, 4.263, 14.186], [0.573, 0.804, 14.362], [7.802, 1.505, 19.158], [7.422, 6.721, 17.959], [3.52, 9.672, 15.88], [4.004, 5.889, 15.722], [8.998, 9.707, 16.233], [4.865, 1.114, 12.587], [6.398, 1.572, 17.129], [6.017, 3.043, 13.849], [-0.176, 3.115, 17.934], [-0.276, 7.089, 16.107], [1.908, 6.684, 18.337], [1.809, 0.576, 15.671], [5.575, 5.233, 16.155], [4.022, 7.637, 15.687]]}, "run_times": ["melt and quench of 2 cells with the learned potential PET-MAD, 64 runs (167 atoms): 2,115 to 6,260 s each on 4 vCPUs (AMD EPYC, Intel Xeon).", "r²SCAN relaxation in VASP, 127 runs (167 atoms): 898 to 16,058 s each on 16 vCPUs (AMD EPYC, Intel Xeon).", "HSE06 single point in VASP, 4 runs (167 atoms): 1,691 to 2,529 s each on 16 vCPUs (AMD EPYC).", "r²SCAN relaxation in VASP, with no result as it passed its time limit: 24,004 s on 16 vCPUs (AMD EPYC)."]}